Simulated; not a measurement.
{"formula": "Ba4Sr2Y3Sb3O18", "space_group": "P1", "property": "effective masses", "method": {"name": "r²SCAN without spin–orbit coupling or phonons, as the bare bands' conductivity masses, averaged over each edge's carriers at 300 K", "program": "The DFT code and BoltzTraP2 26.3.1", "known_error": "In our tests against HSE06 with spin–orbit coupling, r²SCAN's mean masses were 8% off for the electrons of 12 semiconductors and 13% off for the holes of nine, which were mostly too light."}, "notes": ["A carrier's mass is the harmonic mean over directions.", "The distance to the next band is the least at one k-point, among the states within 0.1 eV of the edge.", "Coordinates of k are in the reciprocal axes of the conventional cell.", "The remaining notes are on the crystal's structure and ground state.", "The gap in r²SCAN is typically 20 to 30% too narrow, by our tests."], "structure": {"cell": {"a": 5.931, "b": 5.92, "c": 13.259, "alpha": 102.81, "beta": 103.1, "gamma": 90.27}, "sites": [["Ba", "1a", 0, 0, 0], ["Ba", "1a", 0.168, 0.1702, 0.3337], ["Ba", "1a", 0.3379, 0.3349, 0.6692], ["Ba", "1a", 0.6695, 0.6676, 0.3343], ["Sr", "1a", 0.5076, 0.4965, 0.0002], ["Sr", "1a", 0.8459, 0.8268, 0.6638], ["Y", "1a", 0.2554, 0.7532, 0.5022], ["Y", "1a", 0.5846, 0.0825, 0.1659], ["Y", "1a", 0.92, 0.4161, 0.8342], ["Sb", "1a", 0.0844, 0.5824, 0.1657], ["Sb", "1a", 0.4211, 0.9173, 0.8343], ["Sb", "1a", 0.7546, 0.2537, 0.5027], ["O", "1a", 0.1871, 0.6871, 0.3241], ["O", "1a", 0.1668, 0.7151, 0.8498], ["O", "1a", 0.218, 0.1863, 0.8364], ["O", "1a", 0.3048, 0.3303, 0.1672], ["O", "1a", 0.3048, 0.8151, 0.6775], ["O", "1a", 0.3322, 0.786, 0.1463], ["O", "1a", 0.525, 0.0339, 0.9911], ["O", "1a", 0.5179, 0.035, 0.519], ["O", "1a", 0.5334, 0.5052, 0.502], ["O", "1a", 0.6264, 0.6522, 0.8411], ["O", "1a", 0.6533, 0.1503, 0.3444], ["O", "1a", 0.6793, 0.1037, 0.8111], ["O", "1a", 0.8401, 0.371, 0.182], ["O", "1a", 0.8539, 0.3698, 0.6595], ["O", "1a", 0.8649, 0.8352, 0.1657], ["O", "1a", 0.9774, 0.0041, 0.5074], ["O", "1a", 0.9956, 0.4684, 0.4863], ["O", "1a", 0.9701, 0.479, 0.0091]], "relaxed_in": "r²SCAN", "starting_structure": "a calculated one from the Materials Project"}, "values": {"electron_mass_mₑ": 0.46, "electron_masses_by_direction_mₑ": {"at 30° from [1−10]": 0.44, "across that direction": 0.47}, "electron_density_of_states_mass_mₑ": 0.45, "effective_density_of_conduction_states_at_300_K_per_cm3": 7.6e+18, "conduction_bottom_at": "Γ", "distance_to_the_next_conduction_band_eV": 0.23, "hole_mass_mₑ": 2.8, "hole_masses_by_direction_mₑ": {"at 6° from [1−10]": 2.1, "at 7° from the normal to the ab plane": 2.9, "at 2° from [110]": 4.3}, "hole_density_of_states_mass_mₑ": 8.6, "effective_density_of_valence_states_at_300_K_per_cm3": 6.3e+20, "valence_top_at": "zone-boundary point k = (0.5, 0.5, −0.5)", "distance_to_the_next_valence_band_eV": 0.0}, "ground_state": {"method": "r²SCAN", "program": "dft", "energy_above_hull_meV_per_atom": 12, "magnetic_order": "none"}, "notes_on_the_results": {"notes": ["The valence band comes within 0.02 eV of its top at Γ too."]}, "run_times": {"this_property": ["r²SCAN single point with band energies, 6 runs (30 atoms, 32 k-points): from 17 s (bands at 1 k-point) to 2.5 min (bands at 320 k-points) on 16 vCPUs (AMD EPYC), summing to 9.6 min.", "BoltzTraP2, band interpolation and Boltzmann transport (30 atoms, 12 bands, 593 irreducible k-points): 8 s on 4 vCPUs (Intel Xeon).", "Together these used 2.6 vCPU-hours."]}}